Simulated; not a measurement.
{"material": "amorphous SiO₂/largely crystalline HfO₂ with an oxide layer of 50% B and 50% Zr", "family": "dipole layers between amorphous silica and largely crystalline hafnia", "design": {"dopant": "B", "codopant": "Zr", "share": 50}, "added_cations_1e14_per_cm2": {"B": 3.63, "Zr": 3.63}, "method": "Learned potentials made this structure. NEP89 quenched the two films, and PET-MAD relaxed them, and then, with every mass set to 25 u, melted the middle of the stack at 5000 K, held it at 3200 K for 4.5 ps, cooled it to 1400 K in 9 ps and then to 100 K, and relaxed it. r²SCAN at 500 eV (PAW, Γ point, dipole correction) then relaxed it for up to 12 steps, towards 0.12 eV/Å. Atoms tagged 0 stayed where the potentials put them, and those tagged 2 moved as one body. The undoped stacks' and crystalline oxides' values were calculated beforehand in the DFT code, with the same PAW files. A threshold shift is the vacuum step of a blank, which is the same stack with a layer of HfO₂, less this stack's.", "check_against_measurements": "This method missed its check: for six elements, differences between mean shifts were 0.32 V off, where 0.25 was allowed and predicting no change gives 0.44. That supports a large change's direction, and not its size. The other quantities are unchecked. No measured shift was compared for B. No measured shift was compared for Zr.", "limits": "There is no silicon channel, gate metal or fixed charge, and the layer was put at the interface by hand. The potentials have no explicit long-range electrostatics. PET-MAD's energies favour large dipoles more than r²SCAN's do, so it probably exaggerates differences between layers. The slab's free faces can set its gap. The melt's height is fixed by an assumed volume for each oxide, which the added thickness mostly repeats.", "note": "This is one small glass. Its step scatters from glass to glass by 0.6 to 1.2 V, depending on the layer, so only the mean of many is a prediction. A state's shares are as the DFT code divides it among the atoms, and another division would give other shares.", "zero_of_the_shifts": "The blank only adds HfO₂ to HfO₂, which should shift nothing, yet its vacuum step lies 0.26 ± 0.05 V from that of the stack with no layer, for an unknown cause. So the zero of these shifts is unsure by about that much, and those from the blank were mostly more negative than the measured ones. This layer's mean shift is negative from the blank and positive from the stack with no layer, so the calculation doesn't show which way it moves a threshold.", "threshold_shift_of_all_cells_V": {"mean": -0.126, "standard_error": 0.064, "cells": 127, "mean_from_the_stack_with_no_layer": 0.138}, "r2SCAN": {"vacuum_step_hafnia_less_silica_eV": -1.1, "slab_gap_eV": 3.939, "highest_filled_state_shares": {"O": 0.95, "Si": 0.0, "Hf": 0.05, "B": 0.0, "Zr": 0.0}, "lowest_empty_state_shares": {"O": 0.36, "Si": 0.0, "Hf": 0.07, "B": 0.01, "Zr": 0.56}, "threshold_shift_V": -0.54, "largest_force_left_eV_per_angstrom": 0.118, "dopants": {"B": {"effective_coordination_number": 2.99, "oxygen_bond_angstrom": 1.365, "share_of_its_oxygens_on_Si": 0.42, "share_of_its_oxygens_on_Hf": 0.33}, "Zr": {"effective_coordination_number": 5.47, "oxygen_bond_angstrom": 2.089, "share_of_its_oxygens_on_Si": 0.19, "share_of_its_oxygens_on_Hf": 0.67}}, "Si_O_Si_bridges": 43, "oxygens_on_one_Si": 10, "O_O_bonds": 0}, "HSE06_on_that_structure": {"vacuum_step_hafnia_less_silica_eV": -1.181, "slab_gap_eV": 5.008}, "structure_from_the_learned_potentials": {"cell_angstrom": [10.5, 10.5, 29.0], "elements": "O O Si O Si O Si O O O O Si O Si O O Si O O O O O O Si O O O O Si O O O Si Si Si O O Si O O Si O Si O O Si Si O O Si O Si Si O Si Si O O O O O O O O O O O Si O O Si Si O O Hf Hf O O O Hf Hf O O O O Hf Hf O Hf O Hf Hf O O O O O O O Hf Hf O O O O O O O O O Hf Hf O O O Hf Hf O O Hf O Hf O O O O Hf O Hf Hf O Hf Hf O O O O O Hf O Hf O O O B Zr O Zr O O Zr O B O O O O B O B O O Zr O O O", "tags": "0000110011101101010100000011000010000101101100111010111101000110010010101112212211121221222121112122111121111221121212222122211122211222121212211111111111111111111111", "positions_angstrom": [[2.664, 7.051, 7.558], [5.564, 3.476, 8.03], [6.219, 0.589, 7.06], [2.446, 10.055, 8.97], [3.264, 3.137, 13.568], [6.106, 9.515, 9.661], [6.163, 3.412, 6.529], [1.375, 8.033, 5.525], [10.08, 0.122, 15.6], [6.818, 6.967, 10.175], [9.752, 8.097, 11.647], [8.824, 4.387, 7.347], [4.159, 4.237, 14.493], [5.442, 2.646, 11.556], [7.292, 1.156, 8.172], [0.647, 5.658, 11.438], [5.41, 6.345, 6.036], [4.229, 7.361, 9.729], [6.736, 7.254, 5.726], [0.262, 10.116, 10.315], [0.376, 8.959, 7.777], [8.032, 5.595, 8.027], [9.531, 3.603, 8.587], [0.558, 3.048, 8.609], [3.46, 4.846, 8.608], [6.916, 9.828, 6.325], [4.32, 2.241, 12.699], [6.199, 1.446, 10.744], [0.179, 8.973, 6.178], [4.008, 6.889, 5.342], [3.392, 2.081, 8.63], [5.607, 4.732, 5.712], [0.874, 4.039, 11.622], [7.649, 8.38, 6.517], [3.836, 6.4, 8.485], [9.908, 4.815, 6.207], [5.872, 1.86, 6.063], [9.616, 9.728, 11.406], [5.21, 6.528, 7.634], [1.272, 7.786, 9.971], [9.976, 9.484, 14.43], [7.77, 8.082, 8.127], [5.603, 8.082, 10.279], [9.448, 6.585, 9.684], [9.162, 8.438, 5.879], [3.307, 0.58, 8.007], [7.989, 6.802, 9.063], [9.806, 10.2, 12.966], [10.121, 3.408, 12.444], [0.934, 4.253, 6.101], [2.22, 3.852, 12.531], [4.21, 3.451, 8.893], [7.006, 0.386, 9.788], [6.719, 8.488, 13.866], [1.09, 9.23, 9.218], [5.304, 7.903, 13.294], [0.987, 2.714, 5.479], [4.63, 3.503, 10.453], [1.383, 4.032, 7.63], [1.86, 5.415, 5.468], [4.829, 0.07, 7.756], [1.029, 3.255, 10.175], [8.3, 10.384, 10.678], [2.594, 0.757, 6.552], [7.766, 3.491, 6.548], [8.753, 8.563, 14.919], [0.278, 0.039, 5.672], [2.464, 6.873, 5.938], [5.228, 8.434, 11.788], [0.528, 1.597, 7.861], [0.071, 7.002, 10.74], [1.073, 1.298, 6.331], [2.251, 6.899, 15.386], [10.199, 6.943, 19.934], [3.624, 5.075, 19.568], [2.492, 8.718, 23.238], [1.021, 8.721, 21.844], [4.943, 6.665, 19.813], [8.992, 8.729, 21.637], [2.494, 1.716, 23.237], [0.644, 7.11, 18.095], [4.891, 1.9, 17.915], [2.294, 6.228, 18.656], [1.346, 10.469, 23.658], [10.152, 0.004, 19.951], [2.493, 5.214, 23.235], [10.409, 3.467, 22.122], [2.626, 0.122, 15.439], [7.746, 5.22, 23.222], [3.791, 6.967, 23.608], [5.156, 6.969, 22.132], [0.77, 10.428, 18.051], [3.789, 10.467, 23.613], [4.616, 7.062, 16.666], [7.622, 0.122, 19.601], [7.32, 1.471, 17.159], [8.992, 1.719, 21.64], [6.476, 3.577, 12.389], [1.024, 5.217, 21.839], [5.153, 10.468, 22.134], [8.746, 5.237, 19.551], [9.949, 1.622, 17.915], [9.852, 8.782, 18.073], [6.938, 8.696, 18.13], [3.738, 8.722, 21.652], [7.468, 5.489, 17.715], [2.376, 3.396, 19.202], [10.471, 6.711, 15.986], [1.766, 8.728, 17.387], [6.268, 8.72, 21.838], [5.157, 3.468, 22.131], [6.025, 6.929, 18.184], [10.138, 3.462, 19.914], [6.27, 1.717, 21.845], [6.883, 3.908, 15.818], [10.411, 6.969, 22.12], [8.55, 8.761, 19.57], [9.043, 6.972, 23.59], [6.6, 10.466, 23.656], [7.745, 8.72, 23.223], [8.996, 5.22, 21.637], [3.49, 5.41, 16.082], [1.346, 3.469, 23.658], [9.041, 10.471, 23.6], [3.742, 1.715, 21.651], [7.639, 3.389, 19.227], [8.92, 1.734, 15.941], [0.763, 8.458, 14.473], [7.747, 1.717, 23.228], [10.408, 10.471, 22.125], [3.79, 3.464, 23.607], [3.652, 1.73, 19.568], [8.845, 1.713, 19.606], [6.27, 5.22, 21.837], [6.601, 3.472, 23.653], [1.348, 6.966, 23.653], [4.902, 3.475, 20.039], [9.04, 3.47, 23.593], [6.008, 0.093, 18.215], [3.742, 5.214, 21.651], [0.816, 3.396, 17.877], [1.024, 1.72, 21.843], [6.602, 6.97, 23.651], [4.985, 0.192, 19.938], [7.64, 7.862, 14.612], [6.495, 4.768, 13.958], [10.054, 5.261, 17.971], [3.409, 8.858, 15.961], [7.633, 6.915, 19.772], [5.44, 6.284, 13.317], [6.244, 3.394, 17.722], [2.183, 0.491, 19.209], [2.248, 1.383, 15.642], [8.69, 4.654, 13.941], [1.945, 4.42, 16.636], [4.697, 4.784, 17.728], [4.112, 8.494, 14.142], [9.202, 3.429, 13.461], [7.488, 6.565, 15.085], [0.955, 7.328, 15.225], [4.75, 9.717, 17.052], [2.393, 2.332, 14.651], [8.848, 5.293, 16.092], [1.616, 1.698, 16.841], [9.767, 3.497, 16.242], [8.755, 2.285, 14.052]]}, "structure_after_r2SCAN": {"cell_angstrom": [10.5, 10.5, 29.0], "elements": "O O Si O Si O Si O O O O Si O Si O O Si O O O O O O Si O O O O Si O O O Si Si Si O O Si O O Si O Si O O Si Si O O Si O Si Si O Si Si O O O O O O O O O O O Si O O Si Si O O Hf Hf O O O Hf Hf O O O O Hf Hf O Hf O Hf Hf O O O O O O O Hf Hf O O O O O O O O O Hf Hf O O O Hf Hf O O Hf O Hf O O O O Hf O Hf Hf O Hf Hf O O O O O Hf O Hf O O O B Zr O Zr O O Zr O B O O O O B O B O O Zr O O O", "tags": "0000110011101101010100000011000010000101101100111010111101000110010010101112212211121221222121112122111121111221121212222122211122211222121212211111111111111111111111", "positions_angstrom": [[2.664, 7.051, 7.558], [5.564, 3.476, 8.03], [6.219, 0.589, 7.06], [2.446, 10.055, 8.97], [3.306, 3.122, 13.398], [6.128, 9.495, 9.561], [6.163, 3.412, 6.529], [1.375, 8.033, 5.525], [10.125, 0.18, 15.44], [6.834, 6.949, 10.156], [9.739, 8.137, 11.598], [8.824, 4.387, 7.347], [4.22, 4.204, 14.284], [5.458, 2.615, 11.481], [7.292, 1.156, 8.172], [0.651, 5.688, 11.419], [5.41, 6.345, 6.036], [4.242, 7.36, 9.729], [6.736, 7.254, 5.726], [0.255, 10.148, 10.249], [0.376, 8.959, 7.777], [8.032, 5.595, 8.027], [9.531, 3.603, 8.587], [0.558, 3.048, 8.609], [3.46, 4.846, 8.608], [6.916, 9.828, 6.325], [4.332, 2.155, 12.582], [6.18, 1.416, 10.666], [0.179, 8.973, 6.178], [4.008, 6.889, 5.342], [3.392, 2.081, 8.63], [5.607, 4.732, 5.712], [0.912, 4.072, 11.559], [7.649, 8.38, 6.517], [3.836, 6.4, 8.485], [9.908, 4.815, 6.207], [5.872, 1.86, 6.063], [9.61, 9.765, 11.322], [5.21, 6.528, 7.634], [1.289, 7.807, 9.97], [9.981, 9.549, 14.269], [7.77, 8.082, 8.127], [5.636, 8.086, 10.224], [9.477, 6.598, 9.652], [9.162, 8.438, 5.879], [3.307, 0.58, 8.007], [8.008, 6.801, 9.053], [9.815, 10.306, 12.839], [10.177, 3.399, 12.352], [0.934, 4.253, 6.101], [2.29, 3.907, 12.399], [4.21, 3.451, 8.893], [7.002, 0.371, 9.727], [6.532, 8.605, 13.988], [1.096, 9.236, 9.202], [5.225, 7.993, 13.227], [0.987, 2.714, 5.479], [4.636, 3.523, 10.435], [1.383, 4.032, 7.63], [1.86, 5.415, 5.468], [4.829, 0.07, 7.756], [1.07, 3.266, 10.138], [8.287, 10.384, 10.61], [2.594, 0.757, 6.552], [7.766, 3.491, 6.548], [8.711, 8.684, 14.719], [0.278, 0.039, 5.672], [2.464, 6.873, 5.938], [5.368, 8.51, 11.725], [0.528, 1.597, 7.861], [0.079, 7.029, 10.722], [1.073, 1.298, 6.331], [2.244, 6.927, 15.087], [10.214, 7.006, 19.599], [3.656, 5.122, 19.235], [2.565, 8.76, 22.879], [1.095, 8.763, 21.486], [4.983, 6.714, 19.482], [9.066, 8.771, 21.279], [2.567, 1.758, 22.879], [0.662, 7.14, 17.784], [4.88, 1.928, 17.568], [2.268, 6.264, 18.453], [1.42, 10.512, 23.3], [10.194, 0.037, 19.588], [2.566, 5.256, 22.877], [10.483, 3.51, 21.764], [2.481, 0.14, 15.308], [7.82, 5.262, 22.863], [3.864, 7.009, 23.249], [5.229, 7.011, 21.774], [0.797, 10.464, 17.706], [3.863, 10.51, 23.254], [4.595, 7.156, 16.39], [7.649, 0.144, 19.3], [7.37, 1.566, 16.986], [9.066, 1.761, 21.281], [6.484, 3.572, 12.277], [1.098, 5.259, 21.48], [5.227, 10.51, 21.776], [8.746, 5.298, 19.238], [9.976, 1.69, 17.615], [9.865, 8.81, 17.715], [6.964, 8.74, 17.787], [3.812, 8.764, 21.293], [7.482, 5.53, 17.446], [2.429, 3.433, 18.919], [10.464, 6.724, 15.661], [1.805, 8.725, 17.144], [6.341, 8.762, 21.48], [5.23, 3.51, 21.773], [6.052, 6.98, 17.863], [10.196, 3.507, 19.572], [6.344, 1.759, 21.487], [6.86, 3.962, 15.598], [10.485, 7.011, 21.762], [8.59, 8.805, 19.234], [9.116, 7.014, 23.232], [6.673, 10.509, 23.298], [7.818, 8.762, 22.865], [9.069, 5.263, 21.278], [3.51, 5.475, 15.766], [1.419, 3.511, 23.3], [9.115, 10.514, 23.242], [3.816, 1.758, 21.293], [7.676, 3.454, 18.979], [8.926, 1.787, 15.712], [0.747, 8.518, 14.242], [7.821, 1.76, 22.869], [10.481, 10.514, 21.766], [3.864, 3.506, 23.249], [3.663, 1.747, 19.219], [8.843, 1.745, 19.266], [6.344, 5.262, 21.479], [6.674, 3.514, 23.294], [1.422, 7.008, 23.295], [5.005, 3.519, 19.638], [9.114, 3.512, 23.234], [6.048, 0.128, 17.876], [3.815, 5.257, 21.293], [0.838, 3.482, 17.632], [1.097, 1.762, 21.484], [6.675, 7.013, 23.293], [5.014, 0.216, 19.577], [7.583, 7.963, 14.515], [6.473, 4.825, 13.791], [10.056, 5.306, 17.664], [3.402, 8.91, 15.73], [7.652, 6.981, 19.464], [5.334, 6.372, 13.3], [6.208, 3.441, 17.536], [2.236, 0.482, 18.863], [2.22, 1.438, 15.45], [8.666, 4.686, 13.709], [1.979, 4.526, 16.386], [4.699, 4.871, 17.401], [3.914, 8.608, 13.844], [9.172, 3.449, 13.276], [7.528, 6.628, 14.869], [0.958, 7.362, 14.942], [4.853, 9.83, 16.593], [2.39, 2.34, 14.439], [8.868, 5.325, 15.824], [1.649, 1.823, 16.642], [9.809, 3.536, 15.931], [8.672, 2.31, 13.834]]}, "run_times": ["melt and quench of 2 cells with the learned potential PET-MAD, 64 runs (166 atoms): 2,030 to 6,661 s each on 4 vCPUs (AMD EPYC, Intel Xeon).", "r²SCAN relaxation, 127 runs (166 atoms): 93 to 760 s each on 16 vCPUs (AMD EPYC, Intel Xeon).", "HSE06 single point, 4 runs (166 atoms): 392 to 608 s each on 16 vCPUs (AMD EPYC)."]}